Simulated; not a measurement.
{"formula": "CsSnH", "space_group": "P2_1/m", "property": "one free layer's structure and bands, and the energy to peel it off the crystal", "method": {"name": "r²SCAN+rVV10, with HSE06 for the gap that is marked so", "program": "dft", "known_error": "In our tests its exfoliation energies lay within the wide scatter of measurements for three crystals and 35% under the one measurement for a fourth, the gaps of 11 monolayers were on average a fifth narrower than tunnelling spectra give on a substrate (which itself narrows them), and the ionisation energies of three dichalcogenides were within 0.15 eV of the usual values on a substrate, so that with the narrow gaps their affinities came out 0.4 to 0.6 eV too large, while wide-gap BN's ionisation energy was 1.5 eV too small. Those tests were all without HSE06."}, "notes": ["Energies are for each Å² that the layer has in the crystal.", "X lies along the layer's a, and Y along its b.", "The layer's other figures leave out spin–orbit coupling.", "The layer was relaxed with about 14 Å of vacuum between its images, keeping its symmetry, and wasn't tested for distortions or unstable vibrations. Its cell is converged to about 0.3% by its stress, with any steps made between relaxations in fixed cells.", "The space group and the ground state are the bulk crystal's, as are the sizes of the errors in the later notes, though their warnings about the method hold for the layer too."], "caution": "Some of these results are doubtful; see the notes after them.", "structure": {"free_layer": {"layer_group_in_its_standard_setting": "p2_1/m11", "cell": {"a": 4.72, "b": 5.494, "gamma": 90.0}, "columns": ["element", "x", "y", "height_Å"], "atoms": [["Cs", 0.25, 0.983, -2.232], ["Cs", 0.75, 0.017, 2.232], ["Sn", 0.75, 0.4789, -0.911], ["Sn", 0.25, 0.5211, 0.911], ["H", 0.75, 0.152, -0.71], ["H", 0.25, 0.848, 0.71]], "relaxed_in": "r²SCAN+rVV10"}, "bulk_crystal": {"cell": {"a": 5.77, "b": 4.695, "c": 7.81, "beta": 110.78}, "sites": [["Cs", "2e", 0.1602, 0.25, 0.2959], ["Sn", "2e", 0.421, 0.25, 0.8743], ["H", "2e", 0.1212, 0.25, 0.8979]], "relaxed_in": "r²SCAN+rVV10", "starting_structure": "a guess, made by putting other elements into another crystal's structure, and relaxing or resizing it with learned potentials"}}, "values": {"exfoliation_energy_meV_per_Å2": 17.4, "exfoliation_energy_meV_per_atom": 79, "layer_band_gap_eV": 0.67, "layer_gap_is_direct": false, "layer_least_direct_gap_eV": 1.13, "layer_valence_top_at": "Y", "layer_conduction_bottom_at": "Γ", "layer_band_gap_hse06_eV": 0.84, "layer_band_gap_with_spin_orbit_eV": 0.64, "layer_ionisation_energy_eV": 2.05, "layer_electron_affinity_eV": 1.38, "layer_magnetic_order": "none", "layer_thickness_between_outermost_nuclei_Å": 4.46, "layer_strain_when_freed_percent": {"least": -4.8, "greatest": 0.5}, "layer_spacing_in_the_crystal_Å": 7.3, "shortest_contact_between_layers_Å": 4.22}, "ground_state": {"method": "r²SCAN+rVV10", "program": "dft", "energy_above_hull_meV_per_atom": 0, "magnetic_order": "none"}, "notes_on_the_results": {"notes": ["Those differ slightly, which adds to the error of any difference between the runs, and can by itself fail a check.", "Where the edges lie is less sure than the gap, since other valleys may come close.", "In HSE06, by the DFT code, at the same positions and without spin–orbit coupling, the layer's gap is 0.84 eV, indirect by 0.50 eV. The crystal's gap in HSE06 is 1.02 eV.", "In the DFT code's r²SCAN+rVV10, the layer's gap is 0.64 eV with spin–orbit coupling and 0.66 eV without.", "The lowest empty level lies so near the vacuum's that it may be a diffuse state, which spreads out from the layer's faces. Its depth, and so the gap and the affinity, can depend much on the functional.", "The shortest contact between the crystal's layers is Cs–Sn, which may be partly a chemical bond, unlike those in the van der Waals crystals of our tests.", "The remaining notes are on the crystal's structure and ground state.", "At its size, the gap in r²SCAN+rVV10 is typically 20 to 40% too narrow, by our tests, and can be under half the real one."]}, "run_times": {"this_property": ["r²SCAN+rVV10 single point, 4 runs (6 atoms): from 7 s (210 k-points) to 13 s (42 k-points, cell with vacuum) on 4 vCPUs, summing to 38 s.", "r²SCAN+rVV10 single point (6 atoms, 210 k-points): 7 s on 16 vCPUs (AMD EPYC).", "r²SCAN+rVV10 relaxation in a fixed cell, 4 runs (6 atoms, 42 k-points, cell with vacuum): from 6 s to 7 s (both of those: 5 steps) on 16 vCPUs, summing to 27 s.", "r²SCAN+rVV10 relaxation in a fixed cell, 2 runs (6 atoms, 42 k-points, cell with vacuum): 32 s (5 steps) and 35 s (6 steps) on 16 vCPUs (AMD EPYC).", "r²SCAN+rVV10 single point (6 atoms, 42 k-points, cell with vacuum): 35 s on 4 vCPUs (Intel Xeon).", "r²SCAN+rVV10 single point with band energies (6 atoms, 42 k-points, bands at 84 k-points, cell with vacuum): 14 s on 16 vCPUs (AMD EPYC).", "r²SCAN+rVV10 single point with band energies, 2 runs (6 atoms, 42 k-points, cell with vacuum): 26 s (bands at 10 k-points) and 29 s (bands at 20 k-points) on 4 vCPUs (Intel Xeon).", "HSE06 single point with band energies (6 atoms, 36 k-points, bands at 2 k-points): 13 s on 32 vCPUs (AMD EPYC).", "HSE06 single point with band energies (6 atoms, 80 k-points, bands at 5 k-points): 14 s on 16 vCPUs (AMD EPYC).", "r²SCAN+rVV10 single point with band energies (6 atoms, 42 k-points, bands at 84 k-points, cell with vacuum): 8 s on 16 vCPUs (AMD EPYC).", "r²SCAN+rVV10 single point with band energies, 2 runs (6 atoms, 42 k-points, cell with vacuum): 7 s (bands at 10 k-points) and 19 s (bands at 20 k-points) on 4 vCPUs.", "r²SCAN+rVV10+SOC single point with band energies (6 atoms, 24 k-points, bands at 14 k-points, cell with vacuum): 9 s on 16 vCPUs (AMD EPYC).", "Together these used 56 vCPU-minutes."]}}